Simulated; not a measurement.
{"formula": "CaBi2FeO6", "space_group": "R3", "property": "electronic permittivity and Born charges", "method": {"name": "HSE06 perturbation theory, with the ions held, on the structure from r²SCAN+U (U = 2.5 eV on Fe), in its magnetic order and averaged over that order's domains", "program": "dft", "known_error": "In our tests of HSE06 on 15 magnetic insulators, beside four in which it gave no value or didn't finish, the electronic permittivity was typically 6% from the measured one, and no crystal's mean error was much over 10%, except in two compounds of Eu, whose values were 20 and 51% too high."}, "notes": ["The indices and the reflectance, at normal incidence, hold well below the gap and above the vibrations, and the polarisability is by Clausius and Mossotti's relation. A single permittivity is a mean over directions, and the single index and the reflectance follow from the mean electronic permittivity. The principal indices are listed lowest first, and the birefringence is their spread.", "Tensors have x along a and y in the plane of a and b, and a Born tensor is that of the atom at its site's listed position, with a row for each direction of the field. An element's sites are numbered in the structure's order.", "The structure's stability wasn't tested in HSE06.", "The values leave out spin–orbit coupling.", "The remaining notes are on the crystal's structure and ground state.", "In our tests on oxides, the gap in r²SCAN with a U missed measured ones by 0.5 eV on average, and was about as often too wide as too narrow.", "r²SCAN+U can choose the wrong magnetic order, or give one to a crystal that really has none."], "caution": "Some of these results are doubtful; see the notes after them.", "structure": {"cell": {"a": 5.705, "c": 14.841}, "sites": [["Ca", "3a", 0, 0, 0], ["Bi", "3a", 0, 0, 0.2153], ["Bi", "3a", 0, 0, 0.7224], ["Fe", "3a", 0, 0, 0.5083], ["O", "9b", 0.0001, 0.7266, 0.6071], ["O", "9b", 0.0075, 0.4047, 0.7811]], "relaxed_in": "r²SCAN+U (U = 2.5 eV on Fe)", "starting_structure": "a calculated one from the Alexandria database"}, "values": {"electronic_permittivity": 6.52, "refractive_index": 2.55, "principal_refractive_indices": [2.428, 2.613, 2.613], "birefringence": 0.185, "reflectance_below_the_gap": 0.191, "electronic_polarisability_Å3_per_formula_unit": 21.6, "electronic_permittivity_tensor": [[6.83, 0, 0], [0, 6.83, 0], [0, 0, 5.9]], "born_charges_e": [{"site": "Ca", "mean": 2.56, "tensor": [[2.55, -0.26, 0], [0.26, 2.55, 0], [0, 0, 2.57]]}, {"site": "Bi1", "mean": 4.97, "tensor": [[5.25, -0.82, 0], [0.82, 5.25, 0], [0, 0, 4.42]]}, {"site": "Bi2", "mean": 5.06, "tensor": [[4.99, 0.83, 0], [-0.83, 4.99, 0], [0, 0, 5.19]]}, {"site": "Fe", "mean": 3.73, "tensor": [[4.15, 0.73, 0], [-0.73, 4.15, 0], [0, 0, 2.88]]}, {"site": "O1", "mean": -2.71, "tensor": [[-2.11, 0.21, -0.23], [0.47, -3.37, -0.96], [-0.28, -0.8, -2.65]]}, {"site": "O2", "mean": -2.73, "tensor": [[-2.99, -0.14, 0.5], [-0.09, -2.83, -0.66], [0.64, -1.06, -2.37]]}]}, "ground_state": {"method": "r²SCAN+U", "program": "dft", "energy_above_hull_meV_per_atom": 86, "magnetic_order": "antiferromagnetic", "kind_of_order_is_decided_in_this_method": false}, "notes_on_the_results": {"notes": ["Where the gap without exact exchange is narrow or closed, as it is here, HSE06's electronic permittivity can be far off. In our test on PbS, as HSE06 relaxed it, it was 24% too low.", "The remaining notes are on the crystal's structure and ground state.", "The magnetic order is undecided, since the states that were compared may fill their orbitals differently.", "In its magnetic order, a distortion strains the crystal by up to 0.4% and shifts atoms by up to 0.03 Å, which is averaged out in the structure that is given."]}, "run_times": {"this_property": ["HSE06 single point (20 atoms, 32 k-points, spin-polarised): 8.0 min on 16 vCPUs (AMD EPYC).", "HSE06 DFPT permittivity and Born charges with their ground state (20 atoms, 32 k-points, further k-points of its own for the field's response, spin-polarised): 8.3 min on 32 vCPUs (AMD EPYC).", "Together these used 6.6 vCPU-hours."]}}